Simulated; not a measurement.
{"material": "IrO₂ on diamond(111)", "family": "contacts to diamond", "design": {"semiconductor": "diamond", "face": "(111)", "contact": "IrO2", "termination": null}, "name": "IrO₂ on diamond(111)", "semiconductor": "diamond", "semiconductor_face": "(111)", "contact": "IrO2", "contact_structure": "rutile type", "contact_space_group": "P4_2/mnm", "spin": "none, so any magnetic order is left out", "terminating_element": null, "segregated_element": null, "method": "Periodic cells of alternating semiconductor and contact, each with two interfaces and its own orientation of the contact, which takes the strain. The learned potential PET-MAD chose each cell's endings and arrangement. Our DFT code then relaxed all but the semiconductor's middle in r²SCAN (PAW, 480 eV). A barrier joins r²SCAN's Fermi level to the bulk's HSE06 band edges through the electrostatic potential in that middle, with spin–orbit coupling in the valence edge. It and the interface energy are means of the cell's two interfaces. The interface energy is against the bulk semiconductor and the strained contact, whose strain energy is the learned potential's, at the chemical potentials given, which are in the middle of any range that is left free, and against the pure element for any added atoms. That with no reservoir has each cell at the potentials that favour it least, of those that the two crystals allow. A relaxation has settled once its forces are under 0.12 eV/Å and the next step promises under 0.03 eV, or once they are under 0.35 eV/Å and two steps have gained under 0.03 eV.", "check_against_measurements": {"summary": "This method failed its comparison with measurements on such contacts. Against published hole barriers of 38 contacts on bare or terminated diamond, it was 0.62 eV off (root mean square), and 0.31 eV too high on average. The difference between two contacts or terminations was 0.66 eV off, which ties with the 0.67 eV of predicting none. Compounds and interface energies are unchecked. That comparison came before terminated faces were made to keep their order, and a rerun of most of those cases was no better. The calculated gap is 5.30 eV, against a measured 5.47 (as quoted by Baumann and Nemanich, Journal of Applied Physics 83, 2072, 1998). So these values are this method's, and aren't known to be a real contact's.", "properties": {}}, "notes": ["with one cell, the barrier is that of the arrangement found, and another search could give a different one", "every interface is clean and at 0 K; the search lets the outer 3 to 4 Å of each crystal mix, which for a reactive metal can take up most or all of the contact, as that may be only 11 Å thick", "the search is short and can miss the lowest arrangement, and the barriers have no image lowering or band bending", "the k-mesh is shifted to leave out the zone's centre, so states at a band's very edge aren't sampled; a negative barrier means that the Fermi level lies in the band, and its size is rough", "VASP supplied the band edges' small steps from the k-mesh to the true extrema, and the spin–orbit shift"], "electron_barrier_eV": 4.28, "hole_barrier_eV": 1.02, "hse06_band_gap_eV": 5.3, "interface_energy_J_per_m2": 2.34, "interface_energy_with_no_reservoir_J_per_m2": 3.18, "values_are": "means over the cells", "cells_without_a_result": 0, "barrier_standard_error_eV": 0.14, "barrier_standard_error_is": "from the 0.14 eV by which such a contact's cells usually scatter", "chemical_potentials_against_the_elements_eV": {"C": 0.0, "Ir": -1.42, "O": -0.71}, "cells": [{"contact_face": "(100)", "contact_strains_percent": [-0.4, -2.8], "area_angstrom2": 54.9, "formula": "C200Ir20O48", "electron_barrier_eV": 4.28, "hole_barrier_eV": 1.02, "interface_energy_J_per_m2": 2.34, "k_mesh": [6, 2, 1], "largest_force_eV_per_angstrom": 0.169, "relaxation_settled": true, "thickest_mixed_layer_angstrom": 0.0, "contact_atoms": 68, "contact_atoms_over_3.6_angstrom_from_the_semiconductors": 42, "structure_from_the_learned_potential": {"lattice_angstrom": [[0.0, 4.361, 0.0], [-12.589, 0.0, 0.0], [-4.97, -2.018, 33.337]], "species": ["O", "O", "O", "O", "O", "O", "O", "O", "Ir", "Ir", "Ir", "Ir", "O", "O", "O", "O", "O", "O", "O", "O", "C", "C", "C", "C", "C", "C", "C", "C", "C", "C", "C", "C", "C", "C", "C", "C", "C", "C", "C", "C", "C", "C", "C", "C", "C", "C", "C", "C", "C", "C", "C", "C", "C", "C", "C", "C", "C", "C", "C", "C", "C", "C", "C", "C", "C", "C", "C", "C", "C", "C", "C", "C", "C", "C", "C", "C", "C", "C", "C", "C", "C", "C", "C", "C", "C", "C", "C", "C", "C", "C", "C", "C", "C", "C", "C", "C", "C", "C", "C", "C", "C", "C", "C", "C", "C", "C", "C", "C", "C", "C", "C", "C", "C", "C", "C", "C", "C", "C", "C", "C", "C", "C", "C", "C", "C", "C", "C", "C", "C", "C", "C", "C", "C", "C", "C", "C", "C", "C", "C", "C", "C", "C", "C", "C", "C", "C", "C", "C", "C", "C", "C", "C", "C", "C", "C", "C", "C", "C", "C", "C", "C", "C", "C", "C", "C", "C", "C", "C", "C", "C", "C", "C", "C", "C", "C", "C", "C", "C", "C", "C", "C", "C", "C", "C", "C", "C", "C", "C", "C", "C", "C", "C", "C", "C", "C", "C", "C", "C", "C", "C", "C", "C", "C", "C", "C", "C", "C", "C", "C", "C", "C", "C", "C", "C", "C", "C", "C", "C", "C", "C", "O", "O", "O", "O", "O", "O", "O", "O", "Ir", "Ir", "Ir", "Ir", "O", "O", "O", "O", "O", "O", "O", "O", "Ir", "Ir", "Ir", "Ir", "O", "O", "O", "O", "O", "O", "O", "O", "Ir", "Ir", "Ir", "Ir", "O", "O", "O", "O", "O", "O", "O", "O", "Ir", "Ir", "Ir", "Ir"], "cartesian_positions_angstrom": [[-1.916, 3.395, -12.467], [-8.307, 3.502, -12.428], [-11.384, 3.448, -12.523], [-5.09, 3.626, -12.192], [-9.852, 1.321, -12.148], [-6.895, 1.394, -12.021], [-0.306, 1.276, -12.109], [-3.401, 1.086, -11.654], [-11.361, 2.065, -11.145], [-8.385, 2.084, -11.09], [-1.761, 2.025, -11.056], [-4.464, 4.157, -10.158], [-9.946, 2.886, -9.993], [-0.172, 2.878, -9.991], [-11.344, 0.612, -9.912], [-8.693, 0.645, -9.881], [-1.407, 0.598, -9.849], [-7.214, 2.933, -9.849], [-6.085, 0.726, -9.838], [-2.902, 2.966, -9.821], [-10.036, 2.894, -8.555], [-0.052, 2.88, -8.547], [-11.335, 0.714, -8.545], [-8.768, 0.73, -8.508], [-1.31, 0.709, -8.488], [-7.482, 2.915, -8.481], [-6.252, 0.754, -8.448], [-5.009, 2.997, -8.413], [-2.6, 2.902, -8.422], [-3.818, 0.687, -8.412], [-11.336, 3.615, -8.061], [-8.78, 3.633, -8.007], [-10.062, 1.451, -8.015], [-0.02, 1.44, -8.006], [-1.298, 3.615, -7.988], [-7.52, 1.46, -7.968], [-2.56, 1.437, -7.962], [-5.023, 1.494, -7.95], [-6.264, 3.664, -7.915], [-3.791, 3.648, -7.824], [-11.338, 3.621, -6.482], [-8.802, 3.635, -6.449], [-10.064, 1.448, -6.462], [-0.004, 1.452, -6.454], [-1.262, 3.622, -6.434], [-7.548, 1.461, -6.424], [-2.528, 1.445, -6.407], [-5.033, 1.474, -6.398], [-6.29, 3.644, -6.392], [-3.773, 3.636, -6.339], [-10.074, 4.351, -5.952], [-0.002, 4.357, -5.939], [-11.325, 2.177, -5.946], [-8.812, 2.185, -5.927], [-1.263, 2.174, -5.912], [-7.548, 0.008, -5.904], [-6.293, 2.186, -5.889], [-2.512, -0.004, -5.879], [-3.776, 2.178, -5.871], [-5.037, 0.012, -5.87], [-10.075, 4.357, -4.391], [-12.584, 4.354, -4.381], [-8.813, 2.181, -4.377], [-11.324, 2.174, -4.389], [-1.254, 2.181, -4.366], [-7.562, 0.006, -4.364], [-6.3, 2.181, -4.356], [-2.508, 0.003, -4.351], [-3.777, 2.181, -4.349], [-5.034, 0.007, -4.347], [-3.773, 0.733, -3.838], [-5.04, 2.909, -3.842], [-1.252, 0.727, -3.852], [-2.515, 2.907, -3.846], [-11.329, 0.722, -3.866], [0.009, 2.901, -3.862], [-8.82, 0.727, -3.859], [-10.07, 2.906, -3.864], [-6.295, 0.727, -3.844], [-7.556, 2.911, -3.852], [-3.777, 0.727, -2.313], [-5.036, 2.907, -2.313], [-1.259, 0.727, -2.313], [-2.518, 2.907, -2.313], [-11.33, 0.727, -2.313], [0.0, 2.907, -2.313], [-8.812, 0.727, -2.313], [-10.071, 2.907, -2.313], [-6.294, 0.727, -2.313], [-7.553, 2.907, -2.313], [-2.518, 1.454, -1.799], [-3.777, 3.634, -1.799], [0.0, 1.454, -1.799], [-1.259, 3.634, -1.799], [-10.071, 1.454, -1.799], [-11.33, 3.634, -1.799], [-7.553, 1.454, -1.799], [-8.812, 3.634, -1.799], [-5.036, 1.454, -1.799], [-6.294, 3.634, -1.799], [-2.518, 1.454, -0.257], [-3.777, 3.634, -0.257], [0.0, 1.454, -0.257], [-1.259, 3.634, -0.257], [-10.071, 1.454, -0.257], [-11.33, 3.634, -0.257], [-7.553, 1.454, -0.257], [-8.812, 3.634, -0.257], [-5.036, 1.454, -0.257], [-6.294, 3.634, -0.257], [-1.259, 2.18, 0.257], [-2.518, 4.361, 0.257], [-11.33, 2.18, 0.257], [0.0, 4.361, 0.257], [-8.812, 2.18, 0.257], [-10.071, 4.361, 0.257], [-6.294, 2.18, 0.257], [-7.553, 4.361, 0.257], [-3.777, 2.18, 0.257], [-5.036, 4.361, 0.257], [-1.259, 2.18, 1.799], [-2.518, 4.361, 1.799], [-11.33, 2.18, 1.799], [0.0, 4.361, 1.799], [-8.812, 2.18, 1.799], [-10.071, 4.361, 1.799], [-6.294, 2.18, 1.799], [-7.553, 4.361, 1.799], [-3.777, 2.18, 1.799], [-5.036, 4.361, 1.799], [0.0, 2.907, 2.313], [-1.259, 0.727, 2.313], [-10.071, 2.907, 2.313], [-11.33, 0.727, 2.313], [-7.553, 2.907, 2.313], [-8.812, 0.727, 2.313], [-5.036, 2.907, 2.313], [-6.294, 0.727, 2.313], [-2.518, 2.907, 2.313], [-3.777, 0.727, 2.313], [0.006, 2.905, 3.854], [-1.256, 0.723, 3.851], [-10.073, 2.906, 3.859], [-11.323, 0.726, 3.859], [-7.557, 2.913, 3.852], [-8.812, 0.726, 3.858], [-5.04, 2.906, 3.845], [-6.299, 0.73, 3.85], [-2.513, 2.904, 3.846], [-3.776, 0.724, 3.845], [-1.251, 3.629, 4.361], [-3.776, 3.631, 4.348], [-5.038, 1.454, 4.356], [-6.3, 3.636, 4.358], [-2.514, 1.451, 4.357], [-7.559, 1.459, 4.365], [-11.327, 3.632, 4.375], [-10.067, 1.454, 4.378], [-8.818, 3.633, 4.373], [-12.582, 1.45, 4.363], [-3.776, 3.633, 5.874], [-5.043, 1.452, 5.886], [-1.252, 3.631, 5.897], [-6.306, 3.634, 5.892], [-2.515, 1.451, 5.89], [-7.558, 1.45, 5.911], [-11.325, 3.634, 5.924], [-12.584, 1.45, 5.909], [-8.823, 3.634, 5.921], [-10.074, 1.457, 5.931], [-5.045, 4.355, 6.383], [-3.78, 2.186, 6.382], [-2.513, 4.352, 6.393], [-1.254, 2.176, 6.41], [-6.302, 2.183, 6.41], [-7.563, -0.003, 6.425], [-12.583, -0.003, 6.426], [-8.812, 2.181, 6.44], [-11.332, 2.181, 6.445], [-10.072, 4.364, 6.45], [-5.042, -0.001, 7.904], [-3.78, 2.184, 7.902], [-2.518, 4.352, 7.919], [-1.267, 2.166, 7.954], [-6.297, 2.185, 7.951], [-7.552, 0.002, 7.971], [-12.585, 4.35, 7.973], [-11.328, 2.187, 8.004], [-8.807, 2.178, 7.999], [-10.077, 0.002, 8.005], [-3.786, 0.728, 8.365], [-5.031, 2.914, 8.432], [-2.529, 2.889, 8.443], [-1.264, 0.707, 8.46], [-6.286, 0.73, 8.46], [-0.014, 2.899, 8.5], [-7.547, 2.915, 8.503], [-8.806, 0.722, 8.516], [-11.337, 0.73, 8.521], [-10.062, 2.914, 8.534], [-3.785, 0.724, 9.84], [-5.004, 2.927, 9.971], [-2.554, 2.881, 10.0], [-1.304, 0.696, 10.004], [-6.257, 0.739, 9.999], [-0.034, 2.89, 10.066], [-8.787, 0.729, 10.07], [-7.518, 2.919, 10.06], [-11.343, 0.718, 10.077], [-10.07, 2.921, 10.114], [-3.774, 3.695, 10.44], [-4.976, 1.472, 10.455], [-2.582, 1.372, 10.468], [-1.327, 3.596, 10.506], [-6.219, 3.646, 10.525], [-0.052, 1.432, 10.556], [-7.492, 1.46, 10.56], [-10.061, 1.458, 10.597], [-11.368, 3.636, 10.614], [-8.766, 3.648, 10.608], [-4.771, 1.458, 11.822], [-5.941, 3.595, 11.892], [-0.158, 1.538, 11.919], [-1.624, 3.541, 11.924], [-7.401, 1.536, 11.936], [-10.058, 1.547, 11.967], [-8.644, 3.64, 12.044], [-11.447, 3.625, 12.062], [-3.254, 0.312, 12.17], [-0.404, 0.087, 13.138], [-7.078, 0.092, 13.138], [-10.04, 0.091, 13.203], [-2.08, 0.911, 13.797], [-5.544, 0.776, 14.037], [-11.548, 0.863, 14.186], [-8.537, 0.849, 14.199], [-3.779, 2.959, 14.332], [-10.058, 3.063, 14.584], [-6.983, 3.034, 14.487], [-0.572, 3.061, 14.506], [-8.509, 2.257, 15.499], [-11.621, 2.263, 15.495], [-2.197, 2.207, 15.272], [-5.363, 2.187, 15.276], [-10.067, 1.45, 16.426], [-0.63, 1.414, 16.288], [-3.766, 1.366, 16.141], [-6.918, 1.433, 16.325], [-8.511, 3.62, 16.876], [-11.623, 3.623, 16.874], [-2.195, 3.566, 16.721], [-5.352, 3.577, 16.712], [-10.066, 0.082, 17.805], [-0.624, 0.069, 17.688], [-3.772, 0.047, 17.583], [-6.918, 0.063, 17.7], [-8.49, 0.923, 18.652], [-11.641, 0.91, 18.687], [-2.22, 0.87, 18.517], [-5.326, 0.869, 18.513], [-10.055, 3.12, 19.243], [-0.627, 3.043, 19.048], [-3.78, 3.048, 18.976], [-6.917, 3.068, 19.099], [-8.478, 2.275, 20.108], [-11.668, 2.321, 20.107], [-2.218, 2.241, 19.896], [-5.33, 2.217, 19.906]]}, "structure_relaxed_in_r2scan": {"lattice_angstrom": [[0.0, 4.361, 0.0], [-12.589, 0.0, 0.0], [-4.946, -2.081, 33.408]], "species": ["O", "O", "O", "O", "O", "O", "O", "O", "Ir", "Ir", "Ir", "Ir", "O", "O", "O", "O", "O", "O", "O", "O", "C", "C", "C", "C", "C", "C", "C", "C", "C", "C", "C", "C", "C", "C", "C", "C", "C", "C", "C", "C", "C", "C", "C", "C", "C", "C", "C", "C", "C", "C", "C", "C", "C", "C", "C", "C", "C", "C", "C", "C", "C", "C", "C", "C", "C", "C", "C", "C", "C", "C", "C", "C", "C", "C", "C", "C", "C", "C", "C", "C", "C", "C", "C", "C", "C", "C", "C", "C", "C", "C", "C", "C", "C", "C", "C", "C", "C", "C", "C", "C", "C", "C", "C", "C", "C", "C", "C", "C", "C", "C", "C", "C", "C", "C", "C", "C", "C", "C", "C", "C", "C", "C", "C", "C", "C", "C", "C", "C", "C", "C", "C", "C", "C", "C", "C", "C", "C", "C", "C", "C", "C", "C", "C", "C", "C", "C", "C", "C", "C", "C", "C", "C", "C", "C", "C", "C", "C", "C", "C", "C", "C", "C", "C", "C", "C", "C", "C", "C", "C", "C", "C", "C", "C", "C", "C", "C", "C", "C", "C", "C", "C", "C", "C", "C", "C", "C", "C", "C", "C", "C", "C", "C", "C", "C", "C", "C", "C", "C", "C", "C", "C", "C", "C", "C", "C", "C", "C", "C", "C", "C", "C", "C", "C", "C", "C", "C", "C", "C", "C", "C", "O", "O", "O", "O", "O", "O", "O", "O", "Ir", "Ir", "Ir", "Ir", "O", "O", "O", "O", "O", "O", "O", "O", "Ir", "Ir", "Ir", "Ir", "O", "O", "O", "O", "O", "O", "O", "O", "Ir", "Ir", "Ir", "Ir", "O", "O", "O", "O", "O", "O", "O", "O", "Ir", "Ir", "Ir", "Ir"], "cartesian_positions_angstrom": [[-1.93, 3.406, -12.522], [-8.296, 3.523, -12.466], [-11.397, 3.468, -12.562], [-5.111, 3.599, -12.285], [-9.855, 1.321, -12.162], [-6.854, 1.377, -11.999], [-0.317, 1.279, -12.129], [-3.403, 1.035, -11.648], [-11.37, 2.068, -11.156], [-8.379, 2.083, -11.103], [-1.784, 2.024, -11.07], [-4.417, 4.219, -10.183], [-9.947, 2.878, -10.002], [-0.186, 2.881, -10.008], [-11.356, 0.601, -9.919], [-8.674, 0.624, -9.892], [-1.463, 0.587, -9.85], [-7.176, 2.872, -9.843], [-6.092, 0.66, -9.838], [-2.946, 2.906, -9.809], [-10.037, 2.889, -8.565], [-0.054, 2.883, -8.564], [-11.339, 0.712, -8.557], [-8.763, 0.725, -8.525], [-1.319, 0.712, -8.495], [-7.474, 2.915, -8.494], [-6.248, 0.756, -8.439], [-5.003, 3.004, -8.418], [-2.601, 2.901, -8.418], [-3.821, 0.691, -8.403], [-11.337, 3.616, -8.067], [-8.78, 3.628, -8.02], [-10.06, 1.446, -8.028], [-0.027, 1.443, -8.021], [-1.296, 3.618, -7.997], [-7.52, 1.459, -7.969], [-2.561, 1.442, -7.958], [-5.023, 1.498, -7.944], [-6.262, 3.664, -7.912], [-3.791, 3.648, -7.819], [-11.331, 3.616, -6.483], [-8.806, 3.624, -6.456], [-10.068, 1.448, -6.47], [-0.006, 1.448, -6.462], [-1.266, 3.624, -6.436], [-7.544, 1.457, -6.424], [-2.53, 1.451, -6.406], [-5.034, 1.481, -6.388], [-6.292, 3.648, -6.389], [-3.774, 3.637, -6.334], [-10.07, 4.353, -5.957], [0.002, 4.352, -5.949], [-11.33, 2.172, -5.949], [-8.812, 2.175, -5.931], [-1.261, 2.175, -5.92], [-7.558, 0.003, -5.91], [-6.296, 2.191, -5.888], [-2.513, 0.003, -5.881], [-3.777, 2.183, -5.863], [-5.038, 0.015, -5.869], [-10.074, 4.357, -4.393], [-12.583, 4.354, -4.388], [-8.817, 2.178, -4.38], [-11.328, 2.177, -4.39], [-1.252, 2.176, -4.372], [-7.562, 0.001, -4.369], [-6.302, 2.183, -4.356], [-2.506, -0.001, -4.352], [-3.777, 2.177, -4.341], [-5.04, 0.009, -4.345], [-3.773, 0.726, -3.838], [-5.041, 2.909, -3.842], [-1.25, 0.724, -3.854], [-2.512, 2.903, -3.847], [-11.329, 0.724, -3.872], [0.006, 2.904, -3.865], [-8.818, 0.724, -3.862], [-10.072, 2.906, -3.868], [-6.302, 0.729, -3.845], [-7.562, 2.908, -3.854], [-3.777, 0.727, -2.313], [-5.036, 2.907, -2.313], [-1.259, 0.727, -2.313], [-2.518, 2.907, -2.313], [-11.33, 0.727, -2.313], [0.0, 2.907, -2.313], [-8.812, 0.727, -2.313], [-10.071, 2.907, -2.313], [-6.294, 0.727, -2.313], [-7.553, 2.907, -2.313], [-2.518, 1.454, -1.799], [-3.777, 3.634, -1.799], [0.0, 1.454, -1.799], [-1.259, 3.634, -1.799], [-10.071, 1.454, -1.799], [-11.33, 3.634, -1.799], [-7.553, 1.454, -1.799], [-8.812, 3.634, -1.799], [-5.036, 1.454, -1.799], [-6.294, 3.634, -1.799], [-2.518, 1.454, -0.257], [-3.777, 3.634, -0.257], [0.0, 1.454, -0.257], [-1.259, 3.634, -0.257], [-10.071, 1.454, -0.257], [-11.33, 3.634, -0.257], [-7.553, 1.454, -0.257], [-8.812, 3.634, -0.257], [-5.036, 1.454, -0.257], [-6.294, 3.634, -0.257], [-1.259, 2.18, 0.257], [-2.518, 4.361, 0.257], [-11.33, 2.18, 0.257], [0.0, 4.361, 0.257], [-8.812, 2.18, 0.257], [-10.071, 4.361, 0.257], [-6.294, 2.18, 0.257], [-7.553, 4.361, 0.257], [-3.777, 2.18, 0.257], [-5.036, 4.361, 0.257], [-1.259, 2.18, 1.799], [-2.518, 4.361, 1.799], [-11.33, 2.18, 1.799], [0.0, 4.361, 1.799], [-8.812, 2.18, 1.799], [-10.071, 4.361, 1.799], [-6.294, 2.18, 1.799], [-7.553, 4.361, 1.799], [-3.777, 2.18, 1.799], [-5.036, 4.361, 1.799], [0.0, 2.907, 2.313], [-1.259, 0.727, 2.313], [-10.071, 2.907, 2.313], [-11.33, 0.727, 2.313], [-7.553, 2.907, 2.313], [-8.812, 0.727, 2.313], [-5.036, 2.907, 2.313], [-6.294, 0.727, 2.313], [-2.518, 2.907, 2.313], [-3.777, 0.727, 2.313], [0.006, 2.907, 3.858], [-1.254, 0.726, 3.854], [-10.071, 2.907, 3.862], [-11.328, 0.727, 3.862], [-7.559, 2.904, 3.856], [-8.816, 0.726, 3.861], [-5.041, 2.909, 3.847], [-6.301, 0.726, 3.851], [-2.516, 2.908, 3.849], [-3.776, 0.728, 3.847], [-1.252, 3.632, 4.364], [-3.778, 3.636, 4.353], [-5.041, 1.455, 4.354], [-6.304, 3.633, 4.362], [-2.513, 1.454, 4.359], [-7.56, 1.452, 4.373], [-11.326, 3.634, 4.379], [-10.071, 1.454, 4.38], [-8.814, 3.633, 4.378], [-12.584, 1.454, 4.374], [-3.776, 3.636, 5.88], [-5.042, 1.457, 5.886], [-1.25, 3.63, 5.902], [-6.306, 3.634, 5.898], [-2.512, 1.454, 5.894], [-7.56, 1.456, 5.919], [-11.326, 3.631, 5.932], [-12.582, 1.453, 5.922], [-8.814, 3.634, 5.929], [-10.069, 1.453, 5.935], [-5.046, 4.36, 6.384], [-3.778, 2.187, 6.384], [-2.51, 4.354, 6.396], [-1.252, 2.178, 6.421], [-6.301, 2.184, 6.417], [-7.559, 0.003, 6.433], [-12.583, -0.003, 6.435], [-8.815, 2.183, 6.451], [-11.324, 2.178, 6.454], [-10.07, 4.36, 6.451], [-5.04, -0.001, 7.903], [-3.778, 2.183, 7.902], [-2.52, 4.348, 7.923], [-1.263, 2.168, 7.966], [-6.291, 2.185, 7.958], [-7.55, 0.004, 7.981], [-12.589, 4.353, 7.984], [-11.332, 2.179, 8.017], [-8.81, 2.184, 8.012], [-10.071, -0.004, 8.01], [-3.786, 0.731, 8.364], [-5.026, 2.916, 8.431], [-2.528, 2.886, 8.449], [-1.268, 0.709, 8.465], [-6.283, 0.73, 8.463], [-0.011, 2.904, 8.51], [-7.542, 2.915, 8.504], [-8.806, 0.726, 8.519], [-11.333, 0.721, 8.524], [-10.07, 2.912, 8.543], [-3.785, 0.727, 9.839], [-5.0, 2.932, 9.966], [-2.558, 2.875, 10.014], [-1.305, 0.693, 10.008], [-6.256, 0.741, 10.003], [-0.033, 2.895, 10.081], [-8.786, 0.732, 10.076], [-7.511, 2.921, 10.066], [-11.349, 0.721, 10.084], [-10.065, 2.914, 10.123], [-3.771, 3.694, 10.434], [-4.974, 1.484, 10.449], [-2.585, 1.367, 10.472], [-1.33, 3.599, 10.519], [-6.21, 3.646, 10.535], [-0.059, 1.437, 10.575], [-7.483, 1.464, 10.574], [-10.061, 1.456, 10.619], [-11.362, 3.64, 10.625], [-8.759, 3.65, 10.614], [-4.758, 1.518, 11.83], [-5.912, 3.633, 11.892], [-0.197, 1.544, 11.932], [-1.638, 3.616, 11.943], [-7.353, 1.546, 11.94], [-10.048, 1.556, 11.981], [-8.635, 3.65, 12.047], [-11.443, 3.632, 12.066], [-3.303, 0.304, 12.18], [-0.397, 0.081, 13.173], [-7.064, 0.082, 13.16], [-10.032, 0.086, 13.223], [-2.06, 0.911, 13.879], [-5.52, 0.79, 14.053], [-11.546, 0.864, 14.215], [-8.522, 0.847, 14.224], [-3.778, 2.985, 14.44], [-10.046, 3.042, 14.634], [-6.95, 3.01, 14.534], [-0.57, 3.05, 14.565], [-8.492, 2.225, 15.526], [-11.616, 2.238, 15.527], [-2.195, 2.177, 15.328], [-5.334, 2.155, 15.318], [-10.056, 1.418, 16.446], [-0.615, 1.384, 16.321], [-3.75, 1.331, 16.188], [-6.902, 1.396, 16.346], [-8.488, 3.57, 16.917], [-11.615, 3.578, 16.926], [-2.18, 3.528, 16.794], [-5.333, 3.525, 16.774], [-10.052, 0.045, 17.831], [-0.61, 0.043, 17.737], [-3.758, 0.019, 17.643], [-6.902, 0.022, 17.736], [-8.473, 0.899, 18.658], [-11.624, 0.897, 18.712], [-2.198, 0.855, 18.558], [-5.319, 0.852, 18.548], [-10.039, 3.098, 19.283], [-0.612, 3.03, 19.12], [-3.767, 3.016, 19.04], [-6.905, 3.032, 19.146], [-8.476, 2.232, 20.122], [-11.637, 2.297, 20.149], [-2.202, 2.208, 19.952], [-5.324, 2.183, 19.959]]}}], "notes_on_the_results": {"notes": ["the search could add or remove atoms at the chemical potentials given, as if from a reservoir, and the interface energy includes what that gained; had the two crystals been their only source, with pure elements left over, the same cells would give 3.18 J/m², or less if those elements reacted in turn"]}, "run_times": ["structure search with the learned potential PET-MAD, 6 runs (215 to 268 atoms): 901 to 1,872 s each on 16 vCPUs (AMD EPYC, Intel Xeon).", "r²SCAN relaxation in our DFT code (268 atoms): 759 s on 16 vCPUs (Intel Xeon).", "r²SCAN single point in our DFT code (268 atoms): 579 s on 16 vCPUs (AMD EPYC)."]}